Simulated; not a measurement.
{"formula": "ZnGa2SiAs4", "space_group": "I-42m", "property": "dielectric response", "method": {"name": "r²SCAN perturbation theory, at 0 K", "program": "dft", "known_error": "In our tests against measurements, in r²SCAN, electronic permittivities of main-group and closed-shell compounds were typically 4% too high (65 crystals), and static ones under 20 were 4% off (85, mostly measured at room temperature)."}, "notes": ["In our tests on crystals that have gaps under 1.5 eV and no Pb or Bi, the electronic permittivity was up to 40% off.", "The indices and the reflectance, at normal incidence, hold well below the gap and above the vibrations, and the polarisability is by Clausius and Mossotti's relation. A single permittivity is a mean over directions, and the single index and the reflectance follow from the mean electronic permittivity. The principal indices are listed lowest first, and the birefringence is their spread.", "Tensors have x along a and y in the plane of a and b, and a Born tensor is that of the atom at its site's listed position, with a row for each direction of the field.", "The listed frequencies are harmonic, at Γ and transverse, with each degenerate set given once. Stability away from Γ wasn't calculated.", "The static permittivity is for a cell that keeps its shape, so it leaves out any part from a piezoelectric strain.", "The remaining notes are on the crystal's structure and ground state.", "The gap in r²SCAN is typically 20 to 30% too narrow, by our tests."], "values": {"static_permittivity": 13.2, "electronic_permittivity": 11.3, "ionic_permittivity": 1.87, "refractive_index": 3.36, "principal_refractive_indices": [3.355, 3.355, 3.375], "birefringence": 0.02, "reflectance_below_the_gap": 0.293, "electronic_polarisability_Å3_per_formula_unit": 32.7, "static_permittivity_tensor": [[13.2, 0, 0], [0, 13.2, 0], [0, 0, 13.1]], "electronic_permittivity_tensor": [[11.3, 0, 0], [0, 11.3, 0], [0, 0, 11.4]], "born_charges_e": [{"site": "Zn", "mean": 1.75, "tensor": [[1.86, 0, 0], [0, 1.86, 0], [0, 0, 1.54]]}, {"site": "Ga", "mean": 2.21, "tensor": [[2.22, 0.15, 0], [-0.15, 2.22, 0], [0, 0, 2.19]]}, {"site": "Si", "mean": 1.81, "tensor": [[1.73, 0, 0], [0, 1.73, 0], [0, 0, 1.98]]}, {"site": "As", "mean": -2.0, "tensor": [[-2.01, 0.01, 0.11], [0.01, -2.01, 0.11], [0.06, 0.06, -1.97]]}], "infrared_active_frequencies_cm-1": [82, 114, 124, 203, 236, 241, 254, 258, 385, 385], "permittivity_that_each_adds": [0.02, 0.01, 0.08, 0.3, 0.01, 0.02, 0.42, 0.61, 0.28, 0.14], "other_optical_frequencies_cm-1": [101, 198, 201, 223, 266], "highest_polar_longitudinal_frequency_cm-1": 392}, "structure": {"cell": {"a": 5.638, "c": 11.122}, "sites": [["Zn", "2a", 0, 0, 0], ["Ga", "4d", 0, 0.5, 0.25], ["Si", "2b", 0, 0, 0.5], ["As", "8i", 0.2435, 0.2435, 0.3781]], "relaxed_in": "r²SCAN", "starting_structure": "a calculated one from the Alexandria database"}, "ground_state": {"method": "r²SCAN", "program": "dft", "energy_above_hull_meV_per_atom": 1, "magnetic_order": "none"}, "notes_on_the_results": {"notes": ["Of the 1.87 that the ions add to the mean permittivity, 0.61 comes from the vibration at 258 cm⁻¹ (kinetic energy 54% As and 45% Ga), 0.42 from that at 254 cm⁻¹ (61% Ga and 36% As) and 0.30 from that at 203 cm⁻¹ (45% Zn, 30% Ga and 22% As). The polar vibrations' mean frequency, weighted by what each adds and taken over inverse squares, is 244 cm⁻¹. That leaves out those under 124 cm⁻¹, which together add only 0.03.", "The lowest optical vibration's kinetic energy is 44% As, 29% Zn and 25% Ga, and the highest one's 83% Si and 16% As."]}, "run_times": {"this_property": ["r²SCAN DFPT Γ-point phonons, permittivity and Born charges with their ground state (8 atoms, 147 k-points, 256-point k-mesh for the field's response in a reduced basis): 11 min on 16 vCPUs (AMD EPYC).", "r²SCAN DFPT permittivity and Born charges with their ground state (8 atoms, 600 k-points, 1,920-point k-mesh for the field's response in a reduced basis): 16 min on 16 vCPUs (Intel Xeon).", "Together these used 7.2 vCPU-hours."]}}